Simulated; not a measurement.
{"formula": "BaIrAl2", "space_group": "R3m", "property": "relaxed structure and formation energy", "method": {"name": "r²SCAN", "program": "dft", "known_error": "On alloys and other crystals with few anions or none in our tests, it missed measured formation enthalpies by 0.05 eV per atom and volumes by 1.5% on average. Its competing phases and elements may have used any of our builds. Put on one zero, their energies agreed within 0.13 meV per atom in nine of ten, but about one magnetic run in fifty ended in another state."}, "notes": ["A learned potential took the relaxation's first steps, and DFT finished it. No distortion of lower symmetry was looked for, except any that an order of spins or orbitals brings, so the crystal may be unstable against one.", "The values with spin–orbit coupling rest on a further run, with no atom moved. All the others leave it out.", "The hull is built from a list of measured and predicted phases of these elements, in the same method. Most of those were relaxed by a learned potential and then loosely by DFT, which in a few left the potential's cell as it was.", "In our tests the cohesive energies of 22 transition metals missed by 0.4 eV per atom on average, and a compound carries its elements' errors in proportion.", "The states at the Fermi level are averaged over about 0.1 eV.", "A label such as Al1 counts that element's sites, in the structure's order.", "The formation energy is relative to bcc Ba, fcc Ir and fcc Al."], "values": {"formation_energy_eV_per_atom": -0.631, "energy_above_hull_meV_per_atom": 54, "cohesive_energy_eV_per_atom": 4.72, "band_gap_eV": 0.0, "states_at_fermi_level_per_eV_per_atom": 0.42, "unenhanced_sommerfeld_coefficient_mJ_per_K2_per_mol_of_atoms": 0.99, "density_g_per_cm3": 6.36, "volume_Å3_per_atom": 25.02, "magnetic_order": "none", "formation_energy_with_spin_orbit_eV_per_atom": -0.624, "band_gap_with_spin_orbit_eV": 0.0, "states_at_fermi_level_with_spin_orbit_per_eV_per_atom": 0.44, "dimensions_of_bonding": 3, "is_polar": true, "nearest_neighbours_Å": {"Ir–Al": 2.53, "Ba–Ir": 3.25}, "neighbours": {"Ba": "4 Ir (1 at 3.25 and 3 at 3.76 Å) and 7 Al (1 at 3.36, 3 at 3.66 and 3 at 3.68 Å)", "Ir": "6 Al (3 at 2.53 and 3 at 2.59 Å) and 4 Ba (1 at 3.25 and 3 at 3.76 Å)", "Al1": "3 Ir at 2.53 Å, 3 Al at 2.62 Å and 3 Ba at 3.66 Å", "Al2": "3 Ir at 2.59 Å, 3 Al at 2.62 Å and 4 Ba (1 at 3.36 and 3 at 3.68 Å)"}, "lowest_mixture_of_other_formulas": [{"formula": "BaIr2Al5", "space_group": "Immm", "share_of_atoms": 0.5, "formation_energy_eV_per_atom": -0.744, "structure_is_from": "Alexandria"}, {"formula": "BaIr2Al3", "space_group": "Cmcm", "share_of_atoms": 0.375, "formation_energy_eV_per_atom": -0.801, "structure_is_from": "Alexandria"}, {"formula": "Ba", "share_of_atoms": 0.125}], "energy_above_that_mixture_meV_per_atom": 41}, "structure": {"cell": {"a": 4.378, "c": 18.086}, "sites": [["Ba", "3a", 0, 0, 0], ["Ir", "3a", 0, 0, 0.1798], ["Al", "3a", 0, 0, 0.52], ["Al", "3a", 0, 0, 0.8144]], "relaxed_in": "r²SCAN", "before_relaxation": {"source": "a calculated one from the Alexandria database", "space_group": "R3m", "cell": {"a": 4.382, "c": 18.257}, "sites": [["Ba", "3a", 0, 0, 0], ["Ir", "3a", 0, 0, 0.1801], ["Al", "3a", 0, 0, 0.524], ["Al", "3a", 0, 0, 0.8111]]}}, "notes_on_the_results": {"notes": ["The crystal lies 54 meV per atom above another structure of this formula, one built by analogy with a form of BaIrIn₂, in space group Cmcm. That structure has a formation energy of −0.686 eV per atom and 24.1 Å³ per atom, and is listed with 8 atoms in its primitive cell. On its own mesh of k-points, that structure's gap is zero in r²SCAN.", "The relaxation ended with a net 0.10 μB in its cell of 4 atoms, which counts as only a trace, so the final run had no spin."]}, "run_times": {"relaxation_and_ground_state": ["The learned potential PET-MAD, first guess at the structure, which DFT may not use (4 atoms): 14 s on 4 vCPUs (Intel Xeon).", "r²SCAN single point, 3 runs (4 atoms): from 11 s (108 k-points, spin-polarised) to 18 s (320 k-points, spin-polarised, light settings) on 4 vCPUs (Intel Xeon), summing to 40 s.", "r²SCAN relaxation (4 atoms, 392 k-points, spin-polarised, 6 steps): 73 s on 4 vCPUs (Intel Xeon).", "r²SCAN relaxation (4 atoms, 2,560 k-points, 5 steps): 23 s on 16 vCPUs (Intel Xeon).", "r²SCAN single point with band energies (4 atoms, 500 k-points, bands at 278 k-points): 18 s on 4 vCPUs (Intel Xeon).", "r²SCAN single point with density of states (4 atoms, 1,600 k-points): 25 s on 4 vCPUs (Intel Xeon).", "r²SCAN+SOC single point with density of states (4 atoms, 1,600 k-points): 31 s on 16 vCPUs (Intel Xeon).", "Together these used 26 vCPU-minutes."]}}